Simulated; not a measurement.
{"formula": "BaAl4Se7", "space_group": "Pc", "property": "dielectric response", "method": {"name": "r²SCAN perturbation theory for the field, and r²SCAN+rVV10 finite displacements for the vibrations, at 0 K", "program": "dft", "known_error": "In our tests against measurements, in r²SCAN, electronic permittivities of main-group and closed-shell compounds were typically 4% too high (65 crystals), and static ones under 20 were 4% off (85, mostly measured at room temperature)."}, "notes": ["The indices and the reflectance, at normal incidence, hold well below the gap and above the vibrations, and the polarisability is by Clausius and Mossotti's relation. A single permittivity is a mean over directions, and the single index and the reflectance follow from the mean electronic permittivity. The principal indices are listed lowest first, and the birefringence is their spread.", "Tensors have x along a and y in the plane of a and b, and a Born tensor is that of the atom at its site's listed position, with a row for each direction of the field. An element's sites are numbered in the structure's order.", "The listed frequencies are harmonic, at Γ and transverse, with each degenerate set given once. Stability away from Γ wasn't calculated.", "The static permittivity is for a cell that keeps its shape, so it leaves out any part from a piezoelectric strain.", "The remaining notes are on the crystal's structure and ground state.", "The gap in r²SCAN+rVV10 is typically 20 to 30% too narrow, by our tests."], "caution": "Some of these results are doubtful; see the notes after them.", "values": {"static_permittivity": 12.3, "electronic_permittivity": 5.33, "ionic_permittivity": 6.94, "refractive_index": 2.31, "principal_refractive_indices": [2.291, 2.298, 2.335], "birefringence": 0.044, "reflectance_below_the_gap": 0.156, "electronic_polarisability_Å3_per_formula_unit": 44.3, "static_permittivity_tensor": [[11.5, 0, -0.2], [0, 12.1, 0], [-0.2, 0, 13.2]], "electronic_permittivity_tensor": [[5.45, 0, 0], [0, 5.25, 0], [0, 0, 5.28]], "born_charges_e": [{"site": "Ba", "mean": 2.96, "tensor": [[3.08, 0.05, -0.02], [-0.03, 2.93, 0.14], [0.11, -0.07, 2.86]]}, {"site": "Al1", "mean": 2.34, "tensor": [[2.43, -0.22, 0.21], [0.25, 2.4, 0.3], [0.34, -0.1, 2.19]]}, {"site": "Al2", "mean": 2.32, "tensor": [[2.14, 0.02, 0.07], [0.07, 2.7, 0.51], [0.06, 0.05, 2.12]]}, {"site": "Al3", "mean": 2.31, "tensor": [[2.55, 0.32, -0.08], [-0.15, 2.24, 0.34], [-0.25, -0.06, 2.13]]}, {"site": "Al4", "mean": 2.52, "tensor": [[2.52, 0.01, -0.12], [0.04, 2.18, -0.12], [-0.17, 0.14, 2.86]]}, {"site": "Se1", "mean": -1.75, "tensor": [[-1.69, 0.41, 0.12], [0.37, -2.18, 0.13], [0.08, 0.09, -1.36]]}, {"site": "Se2", "mean": -1.81, "tensor": [[-1.87, -0.2, -0.35], [-0.31, -1.55, -0.36], [-0.33, -0.25, -2.01]]}, {"site": "Se3", "mean": -1.77, "tensor": [[-2.01, 0.04, -0.01], [0, -2.15, 0.24], [0, 0.19, -1.16]]}, {"site": "Se4", "mean": -1.72, "tensor": [[-1.55, -0.4, -0.08], [-0.38, -2.11, 0.08], [-0.08, 0.13, -1.51]]}, {"site": "Se5", "mean": -1.68, "tensor": [[-1.56, 0.03, -0.1], [0.01, -1.68, -0.58], [-0.1, -0.42, -1.81]]}, {"site": "Se6", "mean": -1.86, "tensor": [[-2.19, 0.02, -0.02], [0.03, -1.07, -0.05], [0.03, -0.19, -2.32]]}, {"site": "Se7", "mean": -1.84, "tensor": [[-1.85, 0.36, 0.38], [0.44, -1.7, -0.35], [0.31, -0.25, -1.97]]}], "infrared_active_frequencies_cm-1": [17, 25, 39, 42, 46, 47, 49, 57, 59, 61, 65, 69, 70, 79, 80, 83, 90, 94, 97, 98, 101, 102, 104, 104, 108, 110, 118, 119, 123, 126, 129, 132, 134, 134, 143, 147, 155, 183, 191, 197, 201, 205, 205, 207, 216, 285, 300, 301, 304, 305, 316, 343, 344, 345, 354, 356, 361, 372, 372, 390, 392, 394, 399, 404, 406, 408, 420, 423, 437], "permittivity_that_each_adds": [0.09, 0.05, 0.82, 0.03, 1.11, 1.34, 0.34, 0.61, 0.01, 0.11, 0.01, 0.01, 0.05, 0.11, 0.0, 0.06, 0.02, 0.0, 0.28, 0.01, 0.01, 0.06, 0.01, 0.0, 0.09, 0.0, 0.04, 0.09, 0.01, 0.0, 0.01, 0.0, 0.01, 0.0, 0.01, 0.0, 0.0, 0.01, 0.0, 0.0, 0.01, 0.0, 0.0, 0.0, 0.0, 0.31, 0.19, 0.01, 0.0, 0.3, 0.06, 0.0, 0.0, 0.01, 0.0, 0.14, 0.0, 0.0, 0.03, 0.01, 0.07, 0.08, 0.03, 0.01, 0.02, 0.0, 0.1, 0.07, 0.01], "other_optical_frequencies_cm-1": [], "highest_polar_longitudinal_frequency_cm-1": 440}, "structure": {"cell": {"a": 7.652, "b": 6.523, "c": 14.704, "beta": 121.17}, "sites": [["Ba", "2a", 0, 0.1444, 0], ["Al", "2a", 0.0739, 0.3452, 0.3184], ["Al", "2a", 0.3296, 0.1345, 0.8209], ["Al", "2a", 0.559, 0.338, 0.3051], ["Al", "2a", 0.5652, 0.4882, 0.0445], ["Se", "2a", 0.0025, -0.0003, 0.2673], ["Se", "2a", 0.2393, 0.394, 0.5025], ["Se", "2a", 0.2402, 0.4791, 0.739], ["Se", "2a", 0.4703, 0.0125, 0.2253], ["Se", "2a", 0.5596, 0.1358, 0.0061], ["Se", "2a", 0.7481, 0.4745, 0.7401], ["Se", "2a", 0.7788, 0.3522, 0.4913]], "relaxed_in": "r²SCAN+rVV10", "starting_structure": "a measured one from the Crystallography Open Database"}, "ground_state": {"method": "r²SCAN+rVV10", "program": "dft", "energy_above_hull_meV_per_atom": 14, "magnetic_order": "none"}, "notes_on_the_results": {"notes": ["Of the 6.94 that the ions add to the mean permittivity, 1.34 comes from the vibration at 47 cm⁻¹ (kinetic energy 76% Ba and 20% Se), 1.11 from that at 46 cm⁻¹ (61% Ba and 35% Se) and 0.82 from that at 39 cm⁻¹ (64% Se and 32% Ba). The polar vibrations' mean frequency, weighted by what each adds and taken over inverse squares, is 56 cm⁻¹. That leaves out those under 25 cm⁻¹, which together add only 0.09.", "The lowest optical vibration's kinetic energy is 60% Se and 35% Ba, and the highest one's 84% Al and 16% Se.", "The lowest frequency is too near zero to tell whether the crystal would distort, since for such a vibration a real one under 20 cm⁻¹ can't be told from an imaginary one."]}, "run_times": {"this_property": ["r²SCAN+rVV10 finite-difference Γ-point phonons with their ground state (24 atoms, 24 k-points): 13 min on 16 vCPUs (AMD EPYC).", "r²SCAN DFPT permittivity and Born charges with their ground state (24 atoms, 24 k-points, further k-points of its own for the field's response): 69 s on 16 vCPUs (AMD EPYC).", "Together these used 3.7 vCPU-hours."]}}